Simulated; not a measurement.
{"formula": "C", "space_group": "Fd-3m", "property": "Raman spectrum", "method": {"name": "harmonic modes at Γ, from force constants, Born charges and Raman tensors by perturbation theory in r²SCAN, with Placzek's formula for a powder's areas at 532 nm and 300 K, off resonance", "program": "The DFT code, with our own scripts for the modes, their symmetries and their areas", "known_error": "In our tests on 40 insulators, half of 110 measured Raman lines were met within 1.4%, and nine in ten within 7%; the line of largest area was the one that is measured strongest in 8 of 10 crystals (whose spectra we took from memory), and no efficiency was set against a measured one."}, "notes": ["The remaining notes are on the crystal's structure and ground state.", "A real form can lie above another if it is made at high pressure or temperature. DFT can also misrank two forms, as r²SCAN puts rutile above anatase, and hcp Co above bcc.", "The gap in r²SCAN is typically 20 to 30% too narrow, by our tests."], "caution": "The crystal's structure or ground state is in some doubt; see the notes after the results.", "values": {"lines_allowed_by_symmetry": 1, "strongest_line_cm-1": 1324, "strongest_line_percent_of_area": 100, "strongest_line_efficiency_1e-9_per_cm_per_sr": 910, "total_efficiency_1e-9_per_cm_per_sr": 910, "lines": [{"frequency_cm-1": 1324, "symmetry": "T2g", "area_percent_of_strongest": 100}], "optical_modes_by_where_symmetry_allows_them": {"Raman": "T2g"}, "mean_electronic_permittivity": 5.78}, "measured": ["The measured highest Raman-active phonon that isn't an LO mode is about 1332 cm⁻¹, by Raman scattering, on a single crystal (Guzman et al., arXiv:2206.12000, 2022).", "A measured frequency includes anharmonicity, which a harmonic one leaves out, and a mode that the measurement doesn't see can lie higher.", "Measured: electronic permittivity 5.85 (diamond, square of refractive index).", "Measured: electronic permittivity 5.7 (diamond, from n squared).", "Measured: electronic permittivity 5.7."], "structure": {"origin_choice": 2, "cell": {"a": 3.56}, "sites": [["C", "8a", 0.125, 0.125, 0.125]], "relaxed_in": "r²SCAN", "starting_structure": "a measured one from the Crystallography Open Database"}, "ground_state": {"method": "r²SCAN", "program": "dft", "energy_above_hull_meV_per_atom": 113, "magnetic_order": "none"}, "notes_on_the_results": {"notes": ["This crystal's measured lines, matched by symmetry and order, are from Shi et al. (PMC8659058; at 300 K).", "A separate calculation of its harmonic spectrum, by frozen waves, found no imaginary mode at its own wavevectors.", "The remaining notes are on the crystal's structure and ground state.", "Another structure of this formula, a measured one (COD 1200018) in space group R-3m, whose strongest bonds, judged by their lengths, form layers, lies 113 meV per atom below the crystal."]}, "run_times": {"this_property": ["r²SCAN DFPT Γ-point phonons, permittivity and Born charges with their ground state (2 atoms, 9×9×9 k-mesh, 10×10×10 k-mesh for the field's response in a reduced basis): 6 s on 4 vCPUs (Intel Xeon).", "r²SCAN DFPT Raman tensors and χ⁽²⁾ with their ground state (2 atoms, 6×6×6 k-mesh, 12×12×12 k-mesh for the field's response in a reduced basis): 30 s on 16 vCPUs (AMD EPYC).", "Together these used 8.4 vCPU-minutes."]}}